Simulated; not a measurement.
{"formula": "MgCu14Ga", "space_group": "Amm2", "property": "Bader charges", "method": {"name": "r²SCAN, with Bader's analysis of the density", "program": "our DFT code", "known_error": "In our tests on over 100 crystals, our DFT code's and VASP's mean charges of an element differed by 0.01 e in the median, and by about 0.3 e at most, in perchlorates, where our DFT code's match a calculation with all the electrons."}, "notes": ["Sites are numbered by element in the order of the structure's list, and are given only where an element's atoms differ by 0.05 e or more.", "A Bader charge is not an oxidation state: in a salt it's usually smaller, and in an alloy it also counts how the atoms share the space.", "Our own script averages the atoms' charges, and gives any maximum of the density on a bond between two like atoms of a non-metal or metalloid to those atoms.", "Electrons between the atoms, as in an electride, count as an atom's unless the density has a maximum there."], "values": {"mean_charges_e": {"Mg": 1.58, "Cu": -0.11, "Ga": -0.1}, "charges_of_unlike_sites_e": {"Cu1": 0.0, "Cu2": -0.02, "Cu3": -0.01, "Cu4": -0.12, "Cu5": -0.32, "Cu6": 0.0, "Cu7": -0.14}, "mean_basin_volumes_Å3": {"Mg": 5.0, "Cu": 12.3, "Ga": 14.4}}, "structure": {"cell": {"a": 8.362, "b": 5.226, "c": 8.78}, "sites": [["Mg", "2a", 0, 0, 0], ["Cu", "2b", 0.5, 0, 0.1559], ["Cu", "2b", 0.5, 0, 0.655], ["Cu", "4c", 0.2493, 0, 0.3257], ["Cu", "4c", 0.2573, 0, 0.8254], ["Cu", "4d", 0, 0.2479, 0.7489], ["Cu", "4e", 0.5, 0.2478, 0.405], ["Cu", "8f", 0.2572, 0.2486, 0.578], ["Ga", "2a", 0, 0, 0.5012]], "relaxed_in": "r²SCAN", "starting_structure": "a calculated one from the Alexandria database"}, "ground_state": {"method": "r²SCAN", "program": "our DFT code", "energy_above_hull_meV_per_atom": 53, "magnetic_order": "none"}, "run_times": {"this_property": ["Our DFT code, r²SCAN single point with Bader charges (16 atoms, 1,080 k-points): 2.5 min on 16 vCPUs (Intel Xeon)."]}}